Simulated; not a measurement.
{"formula": "Ca2TiSnSi2O10", "space_group": "P-1", "property": "Seebeck coefficient against doping and temperature", "of": {"carriers": "holes"}, "method": {"name": "Boltzmann equation at a constant relaxation time, on HSE06's bands with spin–orbit coupling, as our own script fitted them to its levels and r²SCAN's", "program": "The DFT code and BoltzTraP2 26.3.1", "known_error": "In our only tests with gaps over 1 eV in r²SCAN, on three oxides and TiCoSb, whose gaps reach 2.2 eV, it fell short of all 14 measured coefficients, typically by a third."}, "notes": ["BoltzTraP2 interpolated the bands from 386 k-points that symmetry leaves distinct, and misses further points near the edges by about 1 meV.", "Each mass is that of one parabolic band with as many holes and the same conductivity or Seebeck coefficient.", "The values without an axis are for grains of all orientations side by side. In so low a symmetry the axes are the conductivity's principal ones, which are found anew at each doping and temperature.", "While one sign of carrier conducts, the coefficient depends on how the relaxation time changes with energy, and not on its length. The second set of values has scattering in proportion to the density of states, which in doped crystals missed measurements by more, nearly always falling short, and sometimes had the wrong sign.", "Doping only moves the Fermi level in the static crystal's bands, which is crude at 10²¹ per cm³. Phonon drag and polarons are left out, and whether the crystal can be so doped or so heated isn't calculated.", "The remaining notes are on the crystal's structure and ground state.", "In a wide-gap oxide of Ti, V, Nb, Ta, Mo or W, the gap in r²SCAN is typically 0 to 15% below the measured edge of absorption, by our tests."], "caution": "Some of these results are doubtful; see the notes after them.", "values": {"net_doping_per_cm3": [1e+18, 1e+19, 1e+20, 1e+21], "seebeck_coefficient_microvolt_per_K": {"300 K": [743, 545, 348, 157], "600 K": [796, 597, 399, 199], "900 K": [827, 629, 430, 232]}, "seebeck_coefficient_with_scattering_by_density_of_states_microvolt_per_K": {"300 K": [679, 481, 289, 131], "600 K": [769, 570, 373, 180], "900 K": [804, 605, 407, 209]}, "seebeck_coefficient_by_axis_microvolt_per_K": {"best conducting": {"300 K": [756, 558, 361, 164], "600 K": [796, 597, 398, 196], "900 K": [818, 620, 421, 220]}, "second": {"300 K": [718, 520, 323, 137], "600 K": [784, 586, 388, 192], "900 K": [828, 630, 432, 236]}, "third": {"300 K": [763, 565, 369, 184], "600 K": [829, 630, 432, 233], "900 K": [865, 667, 469, 271]}}, "conductivity_over_relaxation_time_1e18_per_ohm_m_s": {"300 K": [0.0066, 0.066, 0.66, 6.3], "600 K": [0.0054, 0.053, 0.53, 5.0], "900 K": [0.0043, 0.043, 0.43, 4.0]}, "conductivity_over_relaxation_time_by_axis_1e18_per_ohm_m_s": {"best conducting": {"300 K": [0.011, 0.11, 1.1, 11], "600 K": [0.0093, 0.093, 0.93, 8.9], "900 K": [0.0073, 0.073, 0.73, 6.8]}, "second": {"300 K": [0.0072, 0.072, 0.71, 6.0], "600 K": [0.005, 0.05, 0.49, 4.5], "900 K": [0.0039, 0.039, 0.39, 3.6]}, "third": {"300 K": [0.0017, 0.017, 0.17, 1.7], "600 K": [0.0017, 0.017, 0.17, 1.7], "900 K": [0.0016, 0.016, 0.16, 1.6]}}, "fermi_level_below_the_valence_band_top_eV": {"300 K": [-0.16, -0.1, -0.03, 0.04], "600 K": [-0.37, -0.25, -0.13, 0.0], "900 K": [-0.6, -0.42, -0.24, -0.05]}, "conductivity_mass_in_electron_masses": {"300 K": [4.3, 4.3, 4.3, 4.5], "600 K": [5.3, 5.3, 5.3, 5.6], "900 K": [6.6, 6.6, 6.6, 7.0]}, "seebeck_mass_in_electron_masses": {"300 K": [6.9, 6.9, 6.9, 6.5], "600 K": [5.2, 5.2, 5.2, 4.8], "900 K": [4.4, 4.4, 4.4, 4.2]}, "highest_power_factor_over_relaxation_time_1e10_W_per_m_K2_s": {"300 K": 16, "600 K": 20, "900 K": 22}, "doping_at_that_power_factor_per_cm3": {"300 K": 8e+20, "600 K": 1e+21, "900 K": 1e+21}, "seebeck_coefficient_at_that_power_factor_microvolt_per_K": {"300 K": 173, "600 K": 199, "900 K": 232}, "gap_of_these_bands_eV": 5.05}, "structure": {"cell": {"a": 5.462, "b": 5.534, "c": 7.132, "alpha": 104.47, "beta": 103.35, "gamma": 106.02}, "sites": [["Ca", "2i", 0.3334, 0.6666, 0.2245], ["Ti", "1a", 0, 0, 0], ["Sn", "1b", 0, 0, 0.5], ["Si", "2i", 0.3211, 0.6837, 0.7513], ["O", "2i", 0.0799, 0.9243, 0.2405], ["O", "2i", 0.1001, 0.6843, 0.8735], ["O", "2i", 0.2682, 0.3871, 0.5994], ["O", "2i", 0.3222, 0.8879, 0.6206], ["O", "2i", 0.386, 0.2418, 0.0783]], "relaxed_in": "r²SCAN", "starting_structure": "a calculated one from the Materials Project"}, "ground_state": {"method": "r²SCAN", "program": "dft", "energy_above_hull_meV_per_atom": 1, "magnetic_order": "none"}, "notes_on_the_results": {"notes": ["The bands are r²SCAN's, corrected by a fit to HSE06's own levels at 44 k-points. Near the edges the fit misses a point that is left out of it by about 3 meV, on average.", "The bands have a gap of 5.05 eV, against a gap of 3.69 eV in r²SCAN with spin–orbit coupling.", "Within 0.3 eV of their top, the valence bands have maxima at the zone-boundary point k = (0, 0.5, −0.5) (one valley), at the zone-boundary point k = (0.5, 0, −0.5) (one valley, 0.21 eV lower) and at the zone-boundary point k = (0.5, 0, −0.5) (one valley, 0.29 eV lower). Here k is in the reciprocal axes of the conventional cell. Valleys with a barrier of under 15 meV between them count as one.", "The highest power factor is sought among the dopings of 10¹⁷ to 10²¹ per cm³ that give the coefficient the carriers' own sign, and leave the Fermi level within 0.5 eV of the gap. At 600 and 900 K it is still rising at one of those limits."]}, "run_times": {"this_property": ["r²SCAN+SOC single point with band energies, 6 runs (16 atoms, 60 k-points): from 21 s (bands at 25 k-points) to 42 s (bands at 123 k-points) on 16 vCPUs, summing to 3.2 min.", "Gaussian-process model of a hybrid's correction to the bands, 3 runs: 3 to 4 s each on 4 vCPUs (AMD EPYC), summing to 10 s.", "HSE06+SOC single point with band energies, 2 runs (16 atoms, 3×3×3 k-mesh, light settings): 85 s (bands at 12 k-points) and 96 s (bands at 18 k-points) on 16 vCPUs (AMD EPYC).", "BoltzTraP2, band interpolation and Boltzmann transport (16 atoms, 13 bands, 386 irreducible k-points): 6 s on 4 vCPUs (AMD EPYC).", "BoltzTraP2, band interpolation and search for valleys (16 atoms, 13 bands, 386 irreducible k-points): 3 s on 4 vCPUs (AMD EPYC).", "Together these used 1.7 vCPU-hours."]}}